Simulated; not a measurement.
{"formula": "SrFeAlO4", "space_group": "I-4", "property": "altermagnetism and spin splitting", "method": {"name": "r²SCAN+U (U = 2.5 eV on Fe)", "program": "dft", "known_error": "Its classing of a given order agreed with a second analysis for all 137 antiferromagnets in our tests, so it is as sure as the calculated order and structure."}, "notes": ["In the calculated order, spins are opposed in half of the Fe–Fe pairs at 5.26 Å and in all at 5.36 Å. The real crystal's pattern can be another.", "The remaining notes are on the crystal's structure and ground state.", "In our tests on oxides, the gap in r²SCAN with a U missed measured ones by 0.5 eV on average, and was about as often too wide as too narrow.", "r²SCAN+U can choose the wrong magnetic order, or give one to a crystal that really has none."], "values": {"is_altermagnet": false, "largest_spin_moment_within_a_sphere_μB": 3.73}, "structure": {"cell": {"a": 5.365, "c": 7.281}, "sites": [["Sr", "2a", 0, 0, 0], ["Fe", "2c", 0, 0.5, 0.25], ["Al", "2b", 0, 0, 0.5], ["O", "8g", 0.152, 0.2333, 0.3708]], "relaxed_in": "r²SCAN+U (U = 2.5 eV on Fe)", "starting_structure": "a calculated one from the Alexandria database"}, "ground_state": {"method": "r²SCAN+U", "program": "dft", "energy_above_hull_meV_per_atom": 108, "magnetic_order": "antiferromagnetic"}, "notes_on_the_results": {"notes": ["It isn't an altermagnet, since a translation takes one spin's atoms to the other's, which makes the two spins' bands the same at every k-point. None of the orders that were searched is one."]}}